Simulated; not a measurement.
{"guest": "Mg", "face": "MnP-type RhSi(011)", "about": "Mg in place of Rh, from the face inwards. That bears on whether it gathers at the face of a growing film of RhSi, or is buried in it. The face was cut from the crystal with a = 5.57, b = 3.11, c = 6.39 Å, with Si outermost.", "method": "Plane-wave PAW DFT in VASP 6.6.1, with its usual datasets at 450 eV. rev-vdW-DF2 made the structures, from the proposals of the learned potential PET-MAD. RPBE, BEEF-vdW and r²SCAN+rVV10 are single points on those, with all lengths scaled to each one's own lattice. The face is an ideal one, in a small cell with no other defect, and energies are electronic unless they say otherwise. The slab is Rh32Si32, 9.8 Å thick with its lowest 20 atoms held, in a cell of 0.79 nm² by 23.6 Å. Its k-mesh is 3×3 for structures and 4×4 shifted for energies, which are extrapolated from a Gaussian smearing of 0.2 eV, and have a dipole correction. The slab's runs have no spin, and each state was tested for a magnet from one start in rev-vdW-DF2. Against rev-vdW-DF2's, lengths are +0.8% in RPBE, +0.5% in BEEF-vdW, -0.5% in r²SCAN+rVV10. The guest is counted from solid Mg, and the atom that it replaces from solid Rh, which needn't be in equilibrium with this compound.", "search": "One Rh atom was replaced in each of 3 of its planes. At each site, PET-MAD relaxed 32 starts up to 1.5 Å off the site, and DFT the lowest one or two that stayed within 2.4 Å of it and left the other atoms on theirs. Any structure in which whole planes of the film had slid was set aside, even if lower, since these values are for the unfaulted film. The guest may be lower between the atoms, on top of the face, or where a neighbour has filled the site, none of which is sought here, and nor is any barrier.", "known_errors": ["Our check against measurements, mostly quoted ones, had only lone atoms in pure metals, with no halogen and only two on a lattice site. It added the interstitials' zero-point energies. For the deepest H's energy against the enthalpy of solution in the bulk, in 14 cases (H), rev-vdW-DF2 was off by a mean 0.11 eV (24% of their mean size), and by 21% in the changes between them, which met our mark. The first figure is 42% in RPBE, 52% in BEEF-vdW and 23% in r²SCAN+rVV10. For the face's state against the deepest, beside the enthalpy of segregation, in 15 cases (C, S, Si and H), rev-vdW-DF2 was off by a mean 0.29 eV (23% of their mean size), and by 56% in the changes between them, which missed our mark. The first figure is 25% in RPBE, 25% in BEEF-vdW and 30% in r²SCAN+rVV10. Those on a lattice site were off by 0.70 eV (50%) and 0.75 eV (79%), against measurements that we had marked beforehand as weak.", "In random samples, the differences between a case's states and tops moved by a mean 0.01 eV (1% of their mean size) and at most 0.10 eV, in 174 cases, with two more k-points each way in rev-vdW-DF2. Lone atoms' formation energies then moved by a mean 0.01 eV (1% of their mean size) and at most 0.14 eV, in 171 cases. The Bader charges' grid wasn't tested.", "Our DFT code, a second code with its own datasets, differed on the energies between states and tops by a mean 0.02 eV (1% of their mean size) and at most 0.14 eV, in 122 cases, and in r²SCAN+rVV10 by a mean 0.02 eV (1% of their mean size) and at most 0.15 eV, in 122 cases. It didn't repeat the formation energies.", "On lattice sites, a larger slab moved those differences in rev-vdW-DF2 by a mean 0.11 eV (13% of their mean size) and at most 0.53 eV, in 18 cases, and the formation energies by a mean 0.09 eV (5% of their mean size) and at most 0.59 eV, in 20 cases.", "Between the atoms, a larger slab moved those differences in rev-vdW-DF2 by a mean 0.08 eV (4% of their mean size) and at most 0.37 eV, in 9 cases, and the formation energies by a mean 0.05 eV (4% of their mean size) and at most 0.20 eV, in 9 cases.", "With three times the starts, on the same potential, 1 of 119 states and 1 of 15 tops were new or over 0.05 eV lower."], "sites": [{"site_under_the_outermost_atoms_Å": 0.5, "the_guest_lies": "beside or over the vacancy, rather than in it", "formation_energy_eV": {"rev-vdW-DF2": 1.03, "RPBE": 1.34, "BEEF-vdW": 1.29, "r²SCAN+rVV10": 1.23, "range": "0.31 eV, 25% of their mean size", "signs": "agree"}, "energy_over_that_at_3.3_Å_eV": {"rev-vdW-DF2": -0.63, "RPBE": -0.39, "BEEF-vdW": -0.46, "r²SCAN+rVV10": -0.62, "range": "0.24 eV, 46% of their mean size", "signs": "agree"}, "in_rev-vdW-DF2": {"move_off_the_site_Å": 1.0, "height_over_the_clean_face's_outermost_atoms_Å": 0.4, "nearest_neighbours_Å": {"Si": [2.66, 2.66, 2.73, 2.91], "Rh": [2.7, 3.0]}, "bader_charge_e": 1.41, "largest_move_of_a_film_atom_Å": 0.19, "it_and_its_neighbours_Å": "Mg 0.00 0.00 0.40; Si -0.31 1.88 -1.46; Si -2.47 -0.92 0.04; Rh 1.99 1.44 -0.71; Si 0.90 -2.55 0.08; Si 2.16 -0.83 -1.37; Rh -2.47 1.33 -0.64"}}, {"site_under_the_outermost_atoms_Å": 0.8, "the_guest_lies": "beside or over the vacancy, rather than in it", "formation_energy_eV": {"rev-vdW-DF2": 1.08, "RPBE": 1.38, "BEEF-vdW": 1.34, "r²SCAN+rVV10": 1.24, "range": "0.30 eV, 24% of their mean size", "signs": "agree"}, "energy_over_that_at_3.3_Å_eV": {"rev-vdW-DF2": -0.58, "RPBE": -0.34, "BEEF-vdW": -0.41, "r²SCAN+rVV10": -0.61, "range": "0.27 eV, 56% of their mean size", "signs": "agree"}, "in_rev-vdW-DF2": {"move_off_the_site_Å": 1.08, "height_over_the_clean_face's_outermost_atoms_Å": 0.27, "nearest_neighbours_Å": {"Si": [2.62, 2.66, 2.71, 2.85], "Rh": [2.71, 2.92, 2.98]}, "bader_charge_e": 1.45, "largest_move_of_a_film_atom_Å": 0.36, "it_and_its_neighbours_Å": "Mg 0.00 0.00 0.27; Si -0.11 -2.61 0.17; Si 2.01 0.31 -1.45; Rh 1.00 2.39 -0.53; Si -2.68 0.42 0.26; Si -1.19 1.98 -1.40; Rh 2.06 -1.91 -0.53; Rh -2.26 -1.81 -0.43"}}, {"site_under_the_outermost_atoms_Å": 3.3, "the_guest_lies": "in the site", "formation_energy_eV": {"rev-vdW-DF2": 1.65, "RPBE": 1.73, "BEEF-vdW": 1.75, "r²SCAN+rVV10": 1.85, "range": "0.20 eV, 11% of their mean size", "signs": "agree"}, "in_rev-vdW-DF2": {"move_off_the_site_Å": 0.24, "height_over_the_clean_face's_outermost_atoms_Å": -3.11, "nearest_neighbours_Å": {"Si": [2.56, 2.58, 2.63, 2.66, 2.68, 2.73], "Rh": [2.72, 2.78, 2.81, 2.83, 3.11]}, "bader_charge_e": 1.52, "largest_move_of_a_film_atom_Å": 0.28, "it_and_its_neighbours_Å": "Mg 0.00 0.00 -3.11; Si 0.07 2.45 -2.38; Si -2.22 -0.55 -4.30; Si -0.93 -1.52 -1.17; Si 1.38 0.35 -5.37; Si 2.54 -0.58 -2.48; Rh -0.93 0.86 -0.71; Si 1.18 -2.19 -4.25; Rh -1.10 -2.53 -3.45; Rh -2.15 1.77 -3.46; Rh 2.24 1.71 -3.43; Rh 1.33 -1.06 -0.51"}}], "run_times": ["rev-vdW-DF2 single points on a crystal at several volumes in VASP, 3 runs (1 to 8 atoms): 361 to 872 s each on 16 vCPUs (AMD EPYC).", "RPBE single points on a crystal at several volumes in VASP, 3 runs (1 to 8 atoms): 28 to 295 s each on 16 vCPUs (AMD EPYC, Intel Xeon).", "BEEF-vdW single points on a crystal at several volumes in VASP, 3 runs (1 to 8 atoms): 242 to 846 s each on 16 vCPUs (AMD EPYC, Intel Xeon).", "r²SCAN+rVV10 single points on a crystal at several volumes in VASP, 3 runs (1 to 8 atoms): 82 to 819 s each on 16 vCPUs (AMD EPYC).", "a search with the learned potential PET-MAD, 4 runs (64 atoms): 43 to 62 s each on 16 vCPUs (AMD EPYC, Intel Xeon).", "rev-vdW-DF2 relaxation of a slab in VASP, with the learned potential PET-MAD choosing the steps, 5 runs (64 atoms): 745 to 1,386 s each on 16 vCPUs (AMD EPYC, Intel Xeon).", "rev-vdW-DF2 single point on a slab in VASP, with Bader's charges by critic2, 4 runs (64 atoms): 513 to 755 s each on 16 vCPUs (AMD EPYC).", "RPBE, BEEF-vdW and r²SCAN+rVV10 single points on a slab in VASP, 4 runs (64 atoms): 2,163 to 4,408 s each on 16 vCPUs (AMD EPYC, Intel Xeon).", "rev-vdW-DF2 test for spin in VASP, 4 runs (64 atoms): 1,634 to 6,526 s each on 16 vCPUs (AMD EPYC)."]}